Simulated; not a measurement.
{"formula": "Li2PbSnCl8", "space_group": "P-1", "property": "band gap", "method": {"name": "HSE06, without phonons or spin–orbit coupling, but for the values that name the coupling", "program": "dft", "known_error": "In our tests on 31 oxides and halides of Zn, Cd, Ga, In, Ge, Sn or Sb, HSE06's gap was nearly always narrower than the measured one, by 0.55 eV on average."}, "notes": ["HSE06's band edges were sought on its k-mesh, at points where the ground state's bands lie at or near their edges, and where its own levels pointed to a narrower gap. So a place that symmetry doesn't fix is usually taken from those bands, and is only rough.", "The change that spin–orbit coupling makes to the gap is from HSE06 made self-consistent with it.", "In our tests on five halides of Tl or Pb, HSE06's gap with the coupling was 0.4 to 1.0 eV narrower than the measured one.", "Coordinates of k are in the reciprocal axes of the conventional cell."], "structure": {"cell": {"a": 6.233, "b": 6.412, "c": 8.222, "alpha": 69.7, "beta": 90.24, "gamma": 79.47}, "sites": [["Li", "2i", 0.468, 0.3359, 0.1865], ["Pb", "1a", 0, 0, 0], ["Sn", "1b", 0, 0, 0.5], ["Cl", "2i", 0.0903, 0.2707, 0.2145], ["Cl", "2i", 0.1405, 0.2166, 0.6534], ["Cl", "2i", 0.3556, 0.762, 0.531], ["Cl", "2i", 0.4264, 0.73, 0.0665]], "relaxed_in": "r²SCAN+rVV10", "starting_structure": "a calculated one from the Alexandria database"}, "values": {"band_gap_eV": 3.51, "gap_type": "indirect", "valence_top_at": "near k = (−0.11, 0.19, 0.47)", "conduction_bottom_at": "Γ", "least_direct_gap_eV": 3.66, "least_direct_gap_at": "near k = (0.06, 0.23, 0.4)", "band_gap_with_spin_orbit_eV": 3.5, "least_direct_gap_with_spin_orbit_eV": 3.64}, "ground_state": {"method": "r²SCAN+rVV10", "program": "dft", "energy_above_hull_meV_per_atom": 64, "band_gap_eV": 2.81, "band_gap_with_spin_orbit_eV": 2.79, "magnetic_order": "none"}, "run_times": {"this_property": ["HSE06 single point with band energies, 2 runs (12 atoms): 11 s (12 k-points, bands at 2 k-points) and 34 s (40 k-points, bands at 6 k-points) on 16 vCPUs (Intel Xeon).", "HSE06+SOC single point with band energies (12 atoms, 12 k-points, bands at 2 k-points): 71 s on 16 vCPUs (Intel Xeon).", "Together these used 31 vCPU-minutes."]}}